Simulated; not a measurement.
{"formula": "Bi(HSeO3)(SeO3)", "space_group": "Cc", "property": "point defect", "of": {"defect": "F on O's site", "site": ["O", "4a", 0.2215, 0.3257, 0.6235]}, "method": {"name": "DD-RSH-CAM supercell at one k-point, with the atoms held where r²SCAN+rVV10 left them after a search in PBEsol, and corrected for its size", "program": "VASP 6.6.1, with our DFT code for the band gap and the permittivities, and pydefect 0.10.1 for the correction", "known_error": "Seventeen donors' levels were 0.19 eV from measured ones on average, but the six deeper than 0.1 eV were 0.4 off and the worst 1.7."}, "notes": ["A charge more negative than −1 would be unusual for this defect, and isn't counted. Its last electrons may be trapped on the host's atoms beside it.", "Only the nearest neighbours are listed, so longer bonds may be left out.", "In our tests on nine oxides of Zn, Cd or main-group metals, DD-RSH-CAM's gap was always wider than the measured one, by 0.7 eV on average. So this gap may be too wide, and levels may lie nearer one edge or both than is given.", "The remaining notes are on the crystal's structure and ground state.", "Without spin–orbit coupling, a wide gap in r²SCAN+rVV10 of an oxide of Bi is typically within about 10% of the measured edge of absorption.", "With spin–orbit coupling a gap in r²SCAN+rVV10 is usually too narrow, so it needn't be nearer the real one than the gap without."], "caution": "Some of these results are doubtful; see the notes after them.", "values": {"host_band_gap_eV": 6.18, "stable_charges": [1, -1], "further_charges_may_be_stable": true, "transition_levels": [{"charges": "+1/-1", "above_valence_band_eV": 3.58, "below_conduction_band_eV": 2.6}]}, "structure": {"cell": {"a": 5.483, "b": 7.547, "c": 13.939, "beta": 89.24}, "sites": [["Bi", "4a", 0, 0.1936, 0], ["H", "4a", -0.0843, 0.1082, 0.7994], ["Se", "4a", 0.456, 0.0667, 0.1404], ["Se", "4a", 0.478, 0.3081, 0.822], ["O", "4a", 0.2599, 0.2468, 0.3576], ["O", "4a", 0.2215, 0.3257, 0.6235], ["O", "4a", 0.3267, 0.3543, 0.9256], ["O", "4a", 0.2435, 0.2313, 0.1299], ["O", "4a", 0.4093, -0.0261, 0.0276], ["O", "4a", 0.5592, 0.5278, 0.789]], "relaxed_in": "r²SCAN+rVV10", "starting_structure": "a calculated one from the Materials Project"}, "ground_state": {"method": "r²SCAN+rVV10", "program": "our DFT code", "energy_above_hull_meV_per_atom": 27, "magnetic_order": "none"}, "notes_on_the_results": {"notes": ["Charges from +1 to −3 were calculated, in a supercell of 120 atoms whose images lie 11.0 Å apart. There, at one k-point, VASP relaxed 18 defect structures with PBEsol, and then, with r²SCAN+rVV10, the best at each charge that the defect held. A relaxation stops, often at its first step in the second functional, once it is predicted to gain under 4 meV more in the first or 8 meV in the second, and that gain is counted. One that runs out of steps may have up to 50 meV left. The size correction (after Kumagai and Oba) uses a static permittivity of 8.6 to 18.9 by axis. Of three sites it is on the one that is lowest at a charge of +1, by 0.06 and 0.13 eV in PBEsol. Its other charges were started only there, and on another site its levels may differ. Of the six sites that O has, only three were calculated.", "VASP then ran DD-RSH-CAM on five of the defect's structures and on the perfect cell, with the atoms held. Those are the states that were stable in r²SCAN or might become so, and the hybrid hasn't tested any other charge. The valence-band top is the perfect cell's highest level, moved by r²SCAN's step from its k-point to the true top, and the gap of 6.2 eV is DD-RSH-CAM's by our DFT code. These values leave out spin–orbit coupling, which narrows the ground state's gap by 0.75 eV. DD-RSH-CAM's share of exact exchange falls from 100% at short range to 26% at long range, which is the inverse of the crystal's electronic permittivity, and is half way between at 0.4 Å.", "The study in r²SCAN has these doubts. At a charge of −3, but for the move of the conduction-band bottom to HSE06's, electrons are bound hardly more deeply than in the perfect crystal, if at all, and may lie on the host. So that charge isn't counted. Whether a charge more negative than −1 is stable isn't known, since that turns on an energy that this method can't give. The hybrid ran only on its structures, so a level beside a charge of −3 isn't settled here either.", "As the Fermi level rises through the gap, the defect's charge seems to go from +1 to −1, then −3. (+1/−1) lies 3.58 eV above the valence-band top and 2.60 eV below the conduction-band bottom. It takes more than one electron at once, but there the charge 0 lies 0.03 eV higher, so near that a negative U isn't shown. (−1/−3) isn't settled, and came out 4.46 eV above the valence-band top and 1.72 eV below the conduction-band bottom. It takes more than one electron at once (negative U), and there the charge −2 lies 0.42 eV higher.", "Counting from the valence-band top, the study from r²SCAN+rVV10's energies, in HSE06's gap of 4.9 eV, has (+1/−1) at 2.58 eV; (−1/−3) at 3.26 eV. That puts (+1/−1) 2.30 eV and (−1/−3) 1.62 eV below HSE06's conduction-band bottom. Not all of that study's levels are settled.", "At a charge of +1, it has 1 Se at 1.85 Å, where O had 1 Se at 1.68 Å and 1 Bi at 2.29 Å. At a charge of −1, it has 1 Bi at 2.19 Å, 1 Se at 2.54 Å and 1 H at 2.64 Å, where O had 1 Se at 1.68 Å and 1 Bi at 2.29 Å, and lies 1.7 Å off the site. At a charge of −3, it has 2 Bi at 2.18 to 2.60 Å, 1 Se at 2.47 Å and 1 O at 2.62 Å, where O had 1 Se at 1.68 Å and 1 Bi at 2.29 Å, and lies 1.5 Å off the site, and one O atom has moved 1.7 Å away from the defect's site.", "At a charge of −1, DD-RSH-CAM leaves a force of 2.2 eV/Å, net of any in the perfect cell, on an atom, so that state might gain up to some tenths of an eV by relaxing.", "The remaining notes are on the crystal's structure and ground state.", "The crystal's relaxation moved far from the starting structure."]}, "run_times": {"this_property": ["Our DFT code, r²SCAN DFPT permittivity and Born charges with their ground state (20 atoms, 30 k-points, 144-point k-mesh for the field's response in a reduced basis): 68 s on one H100 GPU.", "Our DFT code, RPA@r²SCAN dielectric matrix at one q-point with its ground state (20 atoms, 3 k-points, 1,203 empty bands, 150 eV screening cutoff): 89 s on 16 vCPUs (Intel Xeon).", "Our DFT code, DD-RSH-CAM single point (20 atoms, 30 k-points): 8.7 min on 16 vCPUs (AMD EPYC).", "Our DFT code, DD-RSH-CAM's screened stand-in single point with band energies (20 atoms, 30 k-points, bands at 4 k-points): 17 min on 16 vCPUs (AMD EPYC).", "Our DFT code, r²SCAN single point (20 atoms, 30 k-points): 12 s on 4 vCPUs (Intel Xeon).", "Our DFT code, r²SCAN single point (20 atoms, 144 k-points): 11 s on 16 vCPUs (Intel Xeon).", "Our DFT code, r²SCAN single point with band energies, 2 runs (20 atoms, 30 k-points): 17 s (bands at 45 k-points) and 68 s (bands at 79 k-points) on 16 vCPUs (Intel Xeon).", "Our DFT code, r²SCAN single point with band energies, 2 runs (20 atoms): 22 s (30 k-points, bands at 15 k-points) and 26 s (72 k-points, bands at 4 k-points) on 4 vCPUs (Intel Xeon).", "Our DFT code, HSE06 single point with band energies (20 atoms, 30 k-points, bands at 4 k-points): 14 min on 16 vCPUs (Intel Xeon).", "Our DFT code, r²SCAN DFPT Γ-point phonons, permittivity and Born charges with their ground state (20 atoms, 30 k-points, 144-point k-mesh for the field's response in a reduced basis): 16 min on 16 vCPUs (Intel Xeon).", "pydefect, finite-size charge corrections, 24 runs: 2 to 5 s each on 4 vCPUs (Intel Xeon), summing to 67 s.", "Its runs, timed or not, include those on the perfect crystal, and the semilocal search for the defect's structures."]}}